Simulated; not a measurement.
{"material": "Ti₃SiC₂ on InP(110)", "family": "semiconductors under one contact", "design": {"semiconductor": "InP", "face": "(110)", "contact": "Ti3SiC2"}, "name": "Ti₃SiC₂ on InP(110)", "semiconductor": "InP", "semiconductor_face": "(110)", "contact": "Ti3SiC2", "contact_structure": "MAX phase", "contact_space_group": "P6_3/mmc", "spin": "none, so any magnetic order is left out", "terminating_element": null, "segregated_element": null, "method": "Periodic cells of alternating semiconductor and contact, each with two interfaces and its own orientation of the contact, which takes the strain. The learned potential PET-MAD chose each cell's endings and arrangement. Our DFT code then relaxed all but the semiconductor's middle in r²SCAN (PAW, 480 eV). A barrier joins r²SCAN's Fermi level to the bulk's HSE06 band edges through the electrostatic potential in that middle, with spin–orbit coupling in the valence edge. It and the interface energy are means of the cell's two interfaces. The interface energy is against the bulk semiconductor and the strained contact, whose strain energy is the learned potential's, at the chemical potentials given, which are in the middle of any range that is left free, and against the pure element for any added atoms. That with no reservoir has each cell at the potentials that favour it least, of those that the two crystals allow. A relaxation has settled once its forces are under 0.12 eV/Å and the next step promises under 0.03 eV, or once they are under 0.35 eV/Å and two steps have gained under 0.03 eV.", "check_against_measurements": {"summary": "The calculated electron barriers were compared with 84 published values, for cleanly laid metals and a few silicides on 16 semiconductors, and their difference between two semiconductors under one contact was 0.42 eV off (root mean square), or 0.38 eV without two partly finished cases. Diamond, SiC, GaN and ZnO were then set aside, as their barriers had been 0.6 to 1.2 eV off in separate checks of changing the contact, and on the other eleven it was 0.30 eV off, against 0.58 eV for predicting none, with barriers that were 0.16 eV too low on average, and nearly 0.4 eV on ZnS, ZnTe and CdTe. The difference between two contacts on one III–V crystal was worse than predicting none, and so was that between two nitrides or other such compounds on Si or Ge. On Ge, counting a later comparison, six of the seven contacts that were calculated under 0.35 eV measure 0.49 to 0.60. The ordered alloys, InAs, GaSb, AlSb, AlP, BP, BAs, BeTe, CdSe, the polar faces of CdS, compound contacts on any of these but Si and Ge, hole barriers, interface energies and the effect of changing the face are unchecked.", "properties": {"electron barrier": {"bar": "missed, with an error in a change of 0.42 eV, against a bar of 0.40 and 1.50 for predicting no change, once two partly finished cases are counted", "least_change_taken_as_resolved": "0.45 eV"}}, "failed": {"a barrier's change between two contacts on one III–V crystal": "an error in a change of 0.22 eV, against a bar of 0.40 and 0.17 for predicting no change", "a barrier's change between two nitrides or other such compounds on Si or Ge": "an error in a change of 0.36 eV, against a bar of 0.40 and 0.26 for predicting no change"}}, "notes": ["every interface is clean and at 0 K; the search lets the outer 3 to 4 Å of each crystal mix, which for a reactive metal can take up most or all of the contact, as that may be only 11 Å thick", "the search is short and can miss the lowest arrangement, and the barriers have no image lowering or band bending", "the k-mesh is shifted to leave out the zone's centre, so states at a band's very edge aren't sampled; a negative barrier means that the Fermi level lies in the band, and its size is rough", "VASP supplied the band edges' small steps from the k-mesh to the true extrema, and the spin–orbit shift"], "caution": "Some of these results are doubtful; see the notes after them.", "electron_barrier_eV": 0.08, "hole_barrier_eV": 1.26, "hse06_band_gap_eV": 1.34, "interface_energy_J_per_m2": -0.69, "interface_energy_with_no_reservoir_J_per_m2": 1.41, "values_are": "means over the cells", "cells_without_a_result": 0, "barrier_standard_error_eV": 0.14, "barrier_standard_error_is": "from the 0.14 eV by which such a contact's cells usually scatter", "chemical_potentials_against_the_elements_eV": {"In": -0.38, "P": -0.38, "Ti": -0.65, "Si": -1.95, "C": -0.97}, "cells": [{"contact_face": "(0001)", "contact_strains_percent": [4.8, -3.8], "area_angstrom2": 98.6, "formula": "C72In52P55Si24Ti109", "electron_barrier_eV": 0.08, "hole_barrier_eV": 1.26, "interface_energy_J_per_m2": -0.69, "k_mesh": [4, 2, 1], "largest_force_eV_per_angstrom": 0.041, "relaxation_settled": true, "thickest_mixed_layer_angstrom": 0.7, "contact_atoms": 205, "contact_atoms_over_3.6_angstrom_from_the_semiconductors": 159, "structure_from_the_learned_potential": {"lattice_angstrom": [[0.0, 5.904, 0.0], [-16.698, 0.0, 0.0], [1.927, -0.822, 52.359]], "species": ["Ti", "Ti", "Ti", "Ti", "Ti", "Ti", "Ti", "Ti", "Ti", "Ti", "Ti", "Ti", "C", "C", "C", "C", "C", "C", "C", "C", "C", "C", "C", "C", "Ti", "Ti", "Ti", "Ti", "Ti", "Ti", "Ti", "Ti", "Ti", "Ti", "Ti", "Ti", "P", "P", "P", "P", "P", "P", "In", "In", "In", "In", "In", "In", "In", "In", "P", "P", "P", "P", "P", "P", "In", "P", "P", "In", "In", "In", "In", "In", "In", "In", "P", "P", "P", "P", "In", "In", "In", "In", "P", "P", "P", "P", "In", "In", "In", "In", "P", "P", "P", "P", "In", "In", "In", "In", "P", "P", "P", "P", "In", "In", "In", "In", "P", "P", "P", "P", "In", "In", "In", "In", "P", "P", "P", "P", "P", "In", "P", "In", "In", "P", "P", "In", "In", "P", "In", "In", "In", "P", "P", "P", "P", "P", "P", "In", "In", "In", "P", "In", "Ti", "In", "In", "In", "In", "P", "P", "P", "P", "P", "Ti", "Ti", "Ti", "Ti", "Ti", "Ti", "Ti", "Ti", "Ti", "Ti", "Ti", "Ti", "C", "C", "C", "C", "C", "C", "C", "C", "C", "C", "C", "C", "Ti", "Ti", "Ti", "Ti", "Ti", "Ti", "Ti", "Ti", "Ti", "Ti", "Ti", "Ti", "C", "C", "C", "C", "C", "C", "C", "C", "C", "C", "C", "C", "Ti", "Ti", "Ti", "Ti", "Ti", "Ti", "Ti", "Ti", "Ti", "Ti", "Ti", "Ti", "Si", "Si", "Si", "Si", "Si", "Si", "Si", "Si", "Si", "Si", "Si", "Si", "Ti", "Ti", "Ti", "Ti", "Ti", "Ti", "Ti", "Ti", "Ti", "Ti", "Ti", "Ti", "C", "C", "C", "C", "C", "C", "C", "C", "C", "C", "C", "C", "Ti", "Ti", "Ti", "Ti", "Ti", "Ti", "Ti", "Ti", "Ti", "Ti", "Ti", "Ti", "C", "C", "C", "C", "C", "C", "C", "C", "C", "C", "C", "C", "Ti", "Ti", "Ti", "Ti", "Ti", "Ti", "Ti", "Ti", "Ti", "Ti", "Ti", "Ti", "Si", "Si", "Si", "Si", "Si", "Si", "Si", "Si", "Si", "Si", "Si", "Si", "Ti", "Ti", "Ti", "Ti", "Ti", "Ti", "Ti", "Ti", "Ti", "Ti", "Ti", "Ti", "C", "C", "C", "C", "C", "C", "C", "C", "C", "C", "C", "C"], "cartesian_positions_angstrom": [[-6.858, 2.622, -16.29], [-15.199, 1.146, -16.286], [-4.05, 1.153, -16.276], [-15.206, 4.074, -16.274], [-6.867, 5.574, -16.275], [-12.409, 2.619, -16.272], [-4.056, 4.095, -16.264], [-9.62, 1.136, -16.268], [-12.412, 5.57, -16.268], [-9.634, 4.095, -16.257], [-1.294, 5.566, -16.238], [-1.28, 2.608, -16.235], [-14.284, 2.601, -15.02], [-14.246, 5.562, -15.014], [-5.947, 1.165, -15.0], [-5.93, 4.105, -14.99], [-8.7, 5.552, -14.97], [-3.131, 5.572, -14.96], [-11.494, 4.103, -14.961], [-11.475, 1.155, -14.947], [-0.345, 4.067, -14.94], [-3.136, 2.624, -14.927], [-0.366, 1.136, -14.923], [-8.72, 2.614, -14.925], [-16.049, 5.58, -13.978], [-4.965, 5.624, -13.974], [-13.357, 4.059, -13.928], [-7.695, 4.064, -13.914], [-13.382, 1.16, -13.904], [-10.544, 5.592, -13.9], [-5.004, 2.633, -13.891], [-10.55, 2.634, -13.893], [-7.772, 1.138, -13.891], [-2.152, 4.085, -13.845], [-2.257, 1.16, -13.806], [-16.148, 2.584, -13.755], [-14.899, 0.699, -11.964], [-1.312, 2.559, -11.965], [-14.325, 2.823, -11.965], [-4.51, 1.218, -11.909], [-6.597, 2.182, -11.898], [-10.272, 1.437, -11.727], [-4.048, 4.497, -11.64], [-12.201, 5.385, -11.581], [-0.898, 5.566, -11.535], [-8.338, 5.514, -11.53], [-10.441, 2.847, -9.474], [-14.62, 3.236, -9.425], [-1.928, 2.821, -9.39], [-6.361, 2.897, -9.379], [-0.084, 4.59, -9.315], [-8.403, 4.406, -9.292], [-12.413, 4.48, -9.27], [-4.133, 4.123, -9.212], [-14.603, 1.574, -7.409], [-6.283, 1.406, -7.325], [-4.172, 5.872, -7.33], [-10.42, 1.5, -7.318], [-2.077, 1.42, -7.292], [-8.387, 5.903, -7.249], [-12.518, 0.088, -7.234], [-16.653, 0.068, -7.221], [-10.436, 2.952, -5.218], [-6.262, 2.952, -5.218], [-2.087, 2.952, -5.218], [-14.611, 2.952, -5.218], [-12.524, 4.428, -5.218], [-8.349, 4.428, -5.218], [-4.174, 4.428, -5.218], [0.0, 4.428, -5.218], [-8.349, 0.0, -3.131], [-4.174, 0.0, -3.131], [0.0, 0.0, -3.131], [-12.524, 0.0, -3.131], [-10.436, 1.476, -3.131], [-6.262, 1.476, -3.131], [-2.087, 1.476, -3.131], [-14.611, 1.476, -3.131], [-6.262, 2.952, -1.044], [-2.087, 2.952, -1.044], [-14.611, 2.952, -1.044], [-10.436, 2.952, -1.044], [-8.349, 4.428, -1.044], [-4.174, 4.428, -1.044], [0.0, 4.428, -1.044], [-12.524, 4.428, -1.044], [-4.174, 0.0, 1.044], [0.0, 0.0, 1.044], [-12.524, 0.0, 1.044], [-8.349, 0.0, 1.044], [-6.262, 1.476, 1.044], [-2.087, 1.476, 1.044], [-14.611, 1.476, 1.044], [-10.436, 1.476, 1.044], [-2.087, 2.952, 3.131], [-14.611, 2.952, 3.131], [-10.436, 2.952, 3.131], [-6.262, 2.952, 3.131], [-4.174, 4.428, 3.131], [0.0, 4.428, 3.131], [-12.524, 4.428, 3.131], [-8.349, 4.428, 3.131], [0.0, 0.0, 5.218], [-12.524, 0.0, 5.218], [-8.349, 0.0, 5.218], [-4.174, 0.0, 5.218], [-2.087, 1.476, 5.218], [-14.611, 1.476, 5.218], [-10.436, 1.476, 5.218], [-6.262, 1.476, 5.218], [-4.16, 4.396, 7.252], [-6.292, 2.977, 7.265], [-8.392, 4.41, 7.296], [-14.596, 2.947, 7.313], [-2.068, 2.943, 7.317], [-16.683, 4.429, 7.312], [-12.51, 4.411, 7.315], [-10.448, 2.899, 7.348], [-4.181, 0.066, 9.232], [-6.316, 1.416, 9.267], [-16.657, 0.058, 9.343], [-8.396, 5.857, 9.385], [-12.511, 5.857, 9.4], [-14.555, 1.483, 9.447], [-2.066, 1.486, 9.468], [-10.464, 1.458, 9.515], [-4.276, 4.4, 11.197], [-16.609, 4.438, 11.371], [-8.343, 4.296, 11.421], [-2.092, 3.123, 11.447], [-6.261, 2.742, 11.444], [-14.574, 2.917, 11.566], [-12.518, 4.473, 11.566], [-10.46, 2.887, 11.674], [-3.935, 4.635, 13.543], [-5.875, 0.766, 13.55], [-16.393, 5.375, 13.673], [-8.615, 5.296, 13.703], [-12.699, 5.886, 13.696], [-14.683, 1.859, 13.947], [-10.487, 1.818, 14.079], [-2.286, 0.409, 14.156], [-2.216, 3.086, 14.186], [-5.846, 3.328, 14.296], [-12.344, 1.771, 15.969], [-1.3, 4.731, 16.007], [-15.131, 3.255, 16.021], [-9.61, 3.29, 16.036], [-6.761, 4.797, 16.059], [-1.3, 1.766, 16.049], [-15.092, 0.328, 16.047], [-9.594, 0.351, 16.071], [-3.983, 0.305, 16.085], [-4.016, 3.256, 16.086], [-6.739, 1.868, 16.133], [-12.373, 4.721, 16.19], [-0.271, 3.258, 17.071], [-8.63, 1.83, 17.093], [-0.271, 0.299, 17.09], [-11.393, 3.236, 17.126], [-11.425, 0.32, 17.127], [-14.202, 4.732, 17.119], [-8.626, 4.765, 17.142], [-14.198, 1.801, 17.136], [-5.833, 0.35, 17.162], [-3.075, 4.737, 17.168], [-3.062, 1.779, 17.181], [-5.858, 3.305, 17.255], [-16.054, 4.74, 18.401], [-16.064, 1.788, 18.406], [-7.711, 0.335, 18.431], [-7.717, 3.299, 18.444], [-10.469, 4.75, 18.434], [-2.125, 3.269, 18.445], [-10.491, 1.796, 18.439], [-13.277, 3.254, 18.433], [-13.283, 0.328, 18.433], [-2.114, 0.307, 18.45], [-4.923, 4.763, 18.463], [-4.911, 1.805, 18.466], [-3.983, 3.279, 19.75], [-3.982, 0.325, 19.751], [-6.78, 4.763, 19.744], [-9.562, 3.276, 19.73], [-6.779, 1.807, 19.745], [-9.56, 0.325, 19.727], [-12.344, 4.746, 19.718], [-15.126, 3.265, 19.708], [-12.342, 1.792, 19.719], [-15.127, 0.315, 19.708], [-1.198, 4.741, 19.724], [-1.2, 1.792, 19.725], [-5.842, 3.283, 20.843], [-5.842, 0.333, 20.842], [-8.627, 4.757, 20.833], [-11.412, 3.274, 20.82], [-8.623, 1.804, 20.829], [-11.411, 0.319, 20.821], [-14.188, 4.745, 20.812], [-0.258, 3.268, 20.82], [-14.191, 1.793, 20.815], [-0.26, 0.317, 20.82], [-3.047, 4.752, 20.841], [-3.047, 1.8, 20.839], [-4.849, 4.751, 22.857], [-4.848, 1.803, 22.858], [-7.641, 0.324, 22.856], [-10.426, 4.745, 22.85], [-7.64, 3.274, 22.855], [-10.424, 1.794, 22.849], [-13.209, 0.315, 22.846], [-15.973, 4.742, 22.848], [-13.209, 3.267, 22.846], [-15.975, 1.79, 22.848], [-2.047, 0.32, 22.854], [-2.046, 3.271, 22.854], [-5.838, 3.272, 24.872], [-5.838, 0.32, 24.872], [-8.624, 4.746, 24.872], [-11.406, 3.269, 24.871], [-8.624, 1.795, 24.872], [-11.406, 0.317, 24.87], [-14.186, 4.743, 24.873], [-0.267, 3.268, 24.873], [-14.186, 1.792, 24.872], [-0.267, 0.316, 24.873], [-3.051, 4.746, 24.87], [-3.051, 1.794, 24.87], [-3.988, 3.268, 25.973], [-3.988, 0.316, 25.973], [-6.774, 4.745, 25.974], [-9.559, 3.268, 25.974], [-6.774, 1.793, 25.974], [-9.559, 0.316, 25.974], [-12.34, 4.742, 25.974], [-15.12, 3.266, 25.976], [-12.34, 1.79, 25.974], [-15.12, 0.314, 25.976], [-1.204, 4.742, 25.974], [-1.204, 1.79, 25.974], [-4.918, 4.746, 27.264], [-4.918, 1.794, 27.264], [-7.702, 0.318, 27.264], [-10.487, 4.745, 27.264], [-7.702, 3.27, 27.264], [-10.487, 1.793, 27.264], [-13.268, 0.316, 27.265], [-16.05, 4.744, 27.265], [-13.268, 3.268, 27.265], [-16.05, 1.792, 27.265], [-2.135, 0.317, 27.264], [-2.135, 3.269, 27.264], [-5.846, 3.268, 28.556], [-5.846, 0.316, 28.556], [-8.63, 4.744, 28.554], [-11.414, 3.267, 28.557], [-8.63, 1.792, 28.554], [-11.414, 0.315, 28.557], [-14.196, 4.742, 28.557], [-0.28, 3.266, 28.556], [-14.196, 1.79, 28.557], [-0.28, 0.314, 28.556], [-3.062, 4.744, 28.556], [-3.062, 1.792, 28.556], [-3.999, 3.269, 29.658], [-3.999, 0.317, 29.658], [-6.784, 4.745, 29.658], [-9.568, 3.268, 29.655], [-6.784, 1.793, 29.657], [-9.568, 0.316, 29.655], [-12.351, 4.743, 29.66], [-15.134, 3.267, 29.658], [-12.351, 1.791, 29.66], [-15.134, 0.315, 29.658], [-1.217, 4.744, 29.657], [-1.217, 1.792, 29.657], [-4.986, 4.747, 31.679], [-4.988, 1.795, 31.68], [-7.78, 0.319, 31.677], [-10.551, 4.743, 31.678], [-7.78, 3.268, 31.677], [-10.551, 1.791, 31.678], [-13.347, 0.315, 31.681], [-16.123, 4.74, 31.683], [-13.348, 3.265, 31.681], [-16.124, 1.791, 31.684], [-2.198, 0.316, 31.682], [-2.197, 3.268, 31.682], [-3.997, 3.277, 33.699], [-3.997, 0.322, 33.7], [-6.788, 4.749, 33.693], [-9.567, 3.271, 33.701], [-6.79, 1.798, 33.698], [-9.569, 0.32, 33.701], [-12.353, 4.745, 33.696], [-15.14, 3.269, 33.71], [-12.35, 1.794, 33.695], [-15.14, 0.315, 33.71], [-1.215, 4.747, 33.707], [-1.216, 1.796, 33.708], [-5.853, 3.273, 34.792], [-5.853, 0.321, 34.792], [-8.63, 4.746, 34.802], [-11.414, 3.268, 34.794], [-8.632, 1.792, 34.803], [-11.415, 0.317, 34.792], [-14.202, 4.741, 34.801], [-0.28, 3.267, 34.818], [-14.205, 1.789, 34.803], [-0.28, 0.317, 34.816], [-3.059, 4.75, 34.802], [-3.063, 1.798, 34.802]]}, "structure_relaxed_in_r2scan": {"lattice_angstrom": [[0.0, 5.904, 0.0], [-16.698, 0.0, 0.0], [1.941, -0.838, 52.389]], "species": ["Ti", "Ti", "Ti", "Ti", "Ti", "Ti", "Ti", "Ti", "Ti", "Ti", "Ti", "Ti", "C", "C", "C", "C", "C", "C", "C", "C", "C", "C", "C", "C", "Ti", "Ti", "Ti", "Ti", "Ti", "Ti", "Ti", "Ti", "Ti", "Ti", "Ti", "Ti", "P", "P", "P", "P", "P", "P", "In", "In", "In", "In", "In", "In", "In", "In", "P", "P", "P", "P", "P", "P", "In", "P", "P", "In", "In", "In", "In", "In", "In", "In", "P", "P", "P", "P", "In", "In", "In", "In", "P", "P", "P", "P", "In", "In", "In", "In", "P", "P", "P", "P", "In", "In", "In", "In", "P", "P", "P", "P", "In", "In", "In", "In", "P", "P", "P", "P", "In", "In", "In", "In", "P", "P", "P", "P", "P", "In", "P", "In", "In", "P", "P", "In", "In", "P", "In", "In", "In", "P", "P", "P", "P", "P", "P", "In", "In", "In", "P", "In", "Ti", "In", "In", "In", "In", "P", "P", "P", "P", "P", "Ti", "Ti", "Ti", "Ti", "Ti", "Ti", "Ti", "Ti", "Ti", "Ti", "Ti", "Ti", "C", "C", "C", "C", "C", "C", "C", "C", "C", "C", "C", "C", "Ti", "Ti", "Ti", "Ti", "Ti", "Ti", "Ti", "Ti", "Ti", "Ti", "Ti", "Ti", "C", "C", "C", "C", "C", "C", "C", "C", "C", "C", "C", "C", "Ti", "Ti", "Ti", "Ti", "Ti", "Ti", "Ti", "Ti", "Ti", "Ti", "Ti", "Ti", "Si", "Si", "Si", "Si", "Si", "Si", "Si", "Si", "Si", "Si", "Si", "Si", "Ti", "Ti", "Ti", "Ti", "Ti", "Ti", "Ti", "Ti", "Ti", "Ti", "Ti", "Ti", "C", "C", "C", "C", "C", "C", "C", "C", "C", "C", "C", "C", "Ti", "Ti", "Ti", "Ti", "Ti", "Ti", "Ti", "Ti", "Ti", "Ti", "Ti", "Ti", "C", "C", "C", "C", "C", "C", "C", "C", "C", "C", "C", "C", "Ti", "Ti", "Ti", "Ti", "Ti", "Ti", "Ti", "Ti", "Ti", "Ti", "Ti", "Ti", "Si", "Si", "Si", "Si", "Si", "Si", "Si", "Si", "Si", "Si", "Si", "Si", "Ti", "Ti", "Ti", "Ti", "Ti", "Ti", "Ti", "Ti", "Ti", "Ti", "Ti", "Ti", "C", "C", "C", "C", "C", "C", "C", "C", "C", "C", "C", "C"], "cartesian_positions_angstrom": [[-6.844, 2.657, -16.266], [-15.194, 1.186, -16.287], [-4.059, 1.189, -16.261], [-15.202, 4.114, -16.272], [-6.86, 5.617, -16.253], [-12.408, 2.663, -16.27], [-4.066, 4.124, -16.244], [-9.629, 1.188, -16.255], [-12.409, 5.618, -16.267], [-9.631, 4.149, -16.257], [-1.285, 5.598, -16.244], [-1.286, 2.643, -16.242], [-14.276, 2.641, -15.0], [-14.263, 5.606, -15.005], [-5.94, 1.19, -14.973], [-5.942, 4.138, -14.964], [-8.725, 5.621, -14.955], [-3.149, 5.597, -14.947], [-11.499, 4.157, -14.96], [-11.481, 1.204, -14.935], [-0.356, 4.107, -14.943], [-3.138, 2.654, -14.934], [-0.356, 1.165, -14.944], [-8.729, 2.657, -14.92], [-16.079, 5.621, -13.969], [-4.953, 5.65, -13.942], [-13.343, 4.113, -13.923], [-7.726, 4.118, -13.897], [-13.391, 1.185, -13.892], [-10.552, 5.635, -13.886], [-5.031, 2.644, -13.847], [-10.551, 2.694, -13.881], [-7.768, 1.188, -13.852], [-2.166, 4.1, -13.856], [-2.252, 1.183, -13.825], [-16.142, 2.625, -13.806], [-14.971, 0.794, -12.006], [-1.318, 2.592, -11.96], [-14.314, 2.886, -11.953], [-4.224, 1.167, -11.982], [-6.867, 2.65, -12.035], [-10.319, 1.451, -11.753], [-4.115, 4.43, -11.636], [-12.115, 5.303, -11.587], [-0.944, 5.619, -11.542], [-8.362, 5.427, -11.547], [-10.392, 2.808, -9.48], [-14.603, 3.264, -9.414], [-1.925, 2.845, -9.37], [-6.381, 2.837, -9.47], [-0.091, 4.61, -9.323], [-8.397, 4.395, -9.27], [-12.372, 4.455, -9.259], [-4.156, 4.083, -9.195], [-14.598, 1.579, -7.41], [-6.291, 1.414, -7.341], [-4.193, 5.86, -7.358], [-10.421, 1.489, -7.291], [-2.088, 1.415, -7.284], [-8.387, 5.898, -7.254], [-12.509, 0.081, -7.246], [-16.656, 0.076, -7.226], [-10.436, 2.952, -5.218], [-6.262, 2.952, -5.218], [-2.087, 2.952, -5.218], [-14.611, 2.952, -5.218], [-12.524, 4.428, -5.218], [-8.349, 4.428, -5.218], [-4.174, 4.428, -5.218], [0.0, 4.428, -5.218], [-8.349, 0.0, -3.131], [-4.174, 0.0, -3.131], [0.0, 0.0, -3.131], [-12.524, 0.0, -3.131], [-10.436, 1.476, -3.131], [-6.262, 1.476, -3.131], [-2.087, 1.476, -3.131], [-14.611, 1.476, -3.131], [-6.262, 2.952, -1.044], [-2.087, 2.952, -1.044], [-14.611, 2.952, -1.044], [-10.436, 2.952, -1.044], [-8.349, 4.428, -1.044], [-4.174, 4.428, -1.044], [0.0, 4.428, -1.044], [-12.524, 4.428, -1.044], [-4.174, 0.0, 1.044], [0.0, 0.0, 1.044], [-12.524, 0.0, 1.044], [-8.349, 0.0, 1.044], [-6.262, 1.476, 1.044], [-2.087, 1.476, 1.044], [-14.611, 1.476, 1.044], [-10.436, 1.476, 1.044], [-2.087, 2.952, 3.131], [-14.611, 2.952, 3.131], [-10.436, 2.952, 3.131], [-6.262, 2.952, 3.131], [-4.174, 4.428, 3.131], [0.0, 4.428, 3.131], [-12.524, 4.428, 3.131], [-8.349, 4.428, 3.131], [0.0, 0.0, 5.218], [-12.524, 0.0, 5.218], [-8.349, 0.0, 5.218], [-4.174, 0.0, 5.218], [-2.087, 1.476, 5.218], [-14.611, 1.476, 5.218], [-10.436, 1.476, 5.218], [-6.262, 1.476, 5.218], [-4.17, 4.391, 7.249], [-6.302, 2.975, 7.276], [-8.404, 4.41, 7.292], [-14.614, 2.942, 7.325], [-2.081, 2.929, 7.341], [-16.702, 4.424, 7.31], [-12.521, 4.394, 7.297], [-10.449, 2.89, 7.357], [-4.218, 0.047, 9.251], [-6.348, 1.402, 9.253], [-16.692, 0.029, 9.373], [-8.414, 5.827, 9.417], [-12.524, 5.83, 9.394], [-14.58, 1.439, 9.416], [-2.098, 1.468, 9.477], [-10.485, 1.435, 9.492], [-4.316, 4.38, 11.207], [-16.628, 4.378, 11.378], [-8.367, 4.231, 11.421], [-2.133, 3.112, 11.47], [-6.256, 2.679, 11.474], [-14.553, 2.896, 11.51], [-12.531, 4.461, 11.551], [-10.494, 2.824, 11.686], [-3.956, 4.673, 13.572], [-6.035, 0.713, 13.59], [-16.291, 5.155, 13.729], [-8.788, 5.134, 13.725], [-13.076, 5.738, 13.701], [-14.479, 2.056, 13.981], [-10.355, 1.934, 14.138], [-2.34, 0.432, 14.201], [-2.187, 3.17, 14.206], [-5.874, 3.305, 14.304], [-12.301, 1.806, 15.954], [-1.289, 4.773, 15.993], [-15.089, 3.304, 16.024], [-9.588, 3.328, 16.062], [-6.728, 4.828, 16.1], [-1.299, 1.801, 16.027], [-15.081, 0.359, 16.014], [-9.552, 0.383, 16.059], [-3.982, 0.344, 16.117], [-4.0, 3.312, 16.111], [-6.71, 1.898, 16.158], [-12.32, 4.757, 16.143], [-0.25, 3.298, 17.066], [-8.606, 1.862, 17.11], [-0.246, 0.338, 17.081], [-11.381, 3.271, 17.119], [-11.397, 0.349, 17.11], [-14.16, 4.779, 17.098], [-8.588, 4.808, 17.141], [-14.179, 1.828, 17.106], [-5.825, 0.384, 17.194], [-3.065, 4.779, 17.181], [-3.047, 1.822, 17.175], [-5.837, 3.345, 17.255], [-16.057, 4.776, 18.388], [-16.043, 1.821, 18.383], [-7.695, 0.373, 18.453], [-7.697, 3.333, 18.461], [-10.468, 4.786, 18.441], [-2.108, 3.303, 18.444], [-10.478, 1.828, 18.435], [-13.264, 3.287, 18.418], [-13.263, 0.362, 18.419], [-2.109, 0.346, 18.45], [-4.902, 4.795, 18.483], [-4.894, 1.847, 18.488], [-3.974, 3.315, 19.749], [-3.974, 0.361, 19.753], [-6.776, 4.798, 19.749], [-9.561, 3.31, 19.714], [-6.777, 1.843, 19.749], [-9.561, 0.362, 19.711], [-12.343, 4.779, 19.696], [-15.121, 3.298, 19.674], [-12.34, 1.825, 19.69], [-15.12, 0.35, 19.671], [-1.187, 4.777, 19.694], [-1.19, 1.826, 19.706], [-5.839, 3.317, 20.847], [-5.838, 0.365, 20.838], [-8.634, 4.788, 20.819], [-11.421, 3.305, 20.796], [-8.632, 1.835, 20.819], [-11.419, 0.352, 20.802], [-14.183, 4.777, 20.789], [-0.245, 3.304, 20.796], [-14.187, 1.824, 20.797], [-0.246, 0.346, 20.798], [-3.032, 4.784, 20.826], [-3.034, 1.835, 20.83], [-4.828, 4.781, 22.871], [-4.832, 1.839, 22.868], [-7.635, 0.344, 22.864], [-10.447, 4.768, 22.853], [-7.646, 3.317, 22.865], [-10.433, 1.838, 22.854], [-13.22, 0.333, 22.843], [-15.965, 4.778, 22.851], [-13.222, 3.31, 22.842], [-15.948, 1.817, 22.845], [-2.03, 0.347, 22.859], [-2.029, 3.313, 22.86], [-5.842, 3.303, 24.894], [-5.84, 0.351, 24.896], [-8.633, 4.777, 24.896], [-11.417, 3.3, 24.898], [-8.63, 1.826, 24.896], [-11.415, 0.348, 24.895], [-14.19, 4.774, 24.897], [-0.267, 3.297, 24.895], [-14.189, 1.822, 24.893], [-0.267, 0.347, 24.896], [-3.052, 4.776, 24.898], [-3.051, 1.826, 24.896], [-3.983, 3.301, 25.998], [-3.983, 0.349, 25.996], [-6.772, 4.778, 25.996], [-9.56, 3.3, 25.997], [-6.772, 1.825, 25.995], [-9.56, 0.35, 25.995], [-12.341, 4.775, 26.001], [-15.117, 3.297, 26.003], [-12.341, 1.822, 25.998], [-15.116, 0.346, 26.003], [-1.198, 4.774, 25.999], [-1.199, 1.823, 25.999], [-4.906, 4.776, 27.28], [-4.905, 1.825, 27.281], [-7.692, 0.348, 27.278], [-10.477, 4.775, 27.281], [-7.692, 3.301, 27.278], [-10.477, 1.823, 27.281], [-13.26, 0.346, 27.284], [-16.039, 4.773, 27.284], [-13.261, 3.298, 27.284], [-16.039, 1.821, 27.284], [-2.121, 0.347, 27.283], [-2.122, 3.298, 27.282], [-5.828, 3.3, 28.562], [-5.828, 0.347, 28.56], [-8.612, 4.775, 28.561], [-11.396, 3.298, 28.565], [-8.611, 1.824, 28.562], [-11.396, 0.347, 28.565], [-14.18, 4.772, 28.567], [-0.262, 3.296, 28.566], [-14.179, 1.821, 28.569], [-0.263, 0.345, 28.566], [-3.045, 4.774, 28.563], [-3.045, 1.822, 28.565], [-3.973, 3.299, 29.669], [-3.973, 0.345, 29.667], [-6.757, 4.776, 29.666], [-9.54, 3.299, 29.664], [-6.756, 1.823, 29.66], [-9.539, 0.346, 29.664], [-12.323, 4.774, 29.667], [-15.11, 3.296, 29.672], [-12.324, 1.822, 29.669], [-15.108, 0.344, 29.67], [-1.193, 4.772, 29.669], [-1.192, 1.821, 29.671], [-4.974, 4.777, 31.711], [-4.979, 1.818, 31.708], [-7.75, 0.36, 31.71], [-10.532, 4.774, 31.708], [-7.754, 3.293, 31.707], [-10.522, 1.817, 31.707], [-13.315, 0.34, 31.709], [-16.106, 4.774, 31.71], [-13.322, 3.304, 31.707], [-16.119, 1.808, 31.711], [-2.189, 0.333, 31.707], [-2.188, 3.299, 31.713], [-3.982, 3.297, 33.762], [-3.982, 0.344, 33.758], [-6.762, 4.778, 33.753], [-9.541, 3.299, 33.751], [-6.766, 1.824, 33.759], [-9.54, 0.346, 33.752], [-12.322, 4.769, 33.748], [-15.114, 3.292, 33.757], [-12.319, 1.822, 33.738], [-15.119, 0.336, 33.757], [-1.196, 4.766, 33.768], [-1.197, 1.814, 33.765], [-5.833, 3.301, 34.859], [-5.831, 0.35, 34.859], [-8.606, 4.779, 34.856], [-11.388, 3.295, 34.846], [-8.61, 1.826, 34.862], [-11.392, 0.347, 34.844], [-14.179, 4.764, 34.843], [-0.262, 3.287, 34.862], [-14.182, 1.813, 34.85], [-0.266, 0.339, 34.87], [-3.046, 4.771, 34.859], [-3.046, 1.819, 34.863]]}}], "notes_on_the_results": {"notes": ["at electron barriers under 0.09 eV the Fermi level is inside r²SCAN's own conduction band, whose electrons may hold the barrier up", "a negative interface energy may mean that the two crystals gain by reacting, or may come from where a free chemical potential was put in its range. The barrier is that of the arrangements found, and another search could give a different one", "the search could add or remove atoms at the chemical potentials given, as if from a reservoir, and the interface energy includes what that gained; had the two crystals been their only source, with pure elements left over, the same cells would give 1.41 J/m², or less if those elements reacted in turn"]}, "run_times": ["structure search with the learned potential PET-MAD (312 atoms): 2,317 s on 16 vCPUs (AMD EPYC).", "r²SCAN relaxation in our DFT code (312 atoms): 1,155 s on 60 vCPUs (Intel Xeon).", "r²SCAN single point in our DFT code (312 atoms): 1,316 s on 60 vCPUs (Intel Xeon)."]}